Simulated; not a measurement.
{"formula": "HfCu3Zn", "space_group": "P2_1/m", "property": "orbital make-up of the electronic states", "method": {"name": "r²SCAN, with Löwdin's projections of the states", "program": "our DFT code", "known_error": "In our tests on 61 crystals, our DFT code and VASP agreed within 0.05 eV on a centre and 1 point on a share nine times in ten, but another choice of orbitals often changes a share by 10 to 60% of itself, and typically moves a centre by 0.1 eV, or by 0.3 for an early metal's d and 0.7 for a metal's p."}, "notes": ["Our DFT code projects the states on free atoms' orbitals, made orthogonal by Löwdin's method, and our own script averages over energy, so counts and shares are approximate.", "A shell's centre is the mean energy of the middle 80% of its filled states, over all its element's atoms, and its marks are the means around their 10% and 90% points. Its count includes its share of the bonds, so a formally empty shell has one too.", "In our tests against measurement (in arXiv:1505.05245 and arXiv:2007.11150), r²SCAN put the d states of Zn and Cd 1.6 to 3.2 eV too high.", "Energies are from the Fermi level, and states are counted down to −12 eV, or −17 for Hf 5d and Zn 3d. A shell may have gaps between its marks, so its centre is a mean and needn't be a level. Weight in a distant band can pull a mark far out, and the centre too.", "Densities of states are of both spins, and are converged to about 5%, except beside narrow peaks and in dips. Those at the Fermi level are averaged over about 0.1 eV, so beside a steep edge they take in its tail.", "The rest of the states lies in shells that aren't named, such as most elements' outer s, or in no orbital, as between the atoms. Most metals' empty p shells aren't projected on, so their neighbours' counts and shares take in part of that weight.", "These states are calculated without spin–orbit coupling, which would split Hf 5d."], "structure": {"cell": {"a": 5.388, "b": 4.113, "c": 6.682, "beta": 109.54}, "sites": [["Hf", "2e", 0.1846, 0.25, 0.1935], ["Cu", "2e", 0.1537, 0.25, 0.7856], ["Cu", "2e", 0.4881, 0.25, 0.6174], ["Cu", "2e", 0.6372, 0.25, 0.0203], ["Zn", "2e", 0.8096, 0.25, 0.4313]], "relaxed_in": "r²SCAN", "starting_structure": "a calculated one from the Alexandria database"}, "values": {"filled_shells": {"Hf 5d": {"electrons_per_atom": 3.4, "centre_eV": -2.54, "lower_mark_eV": -5.6, "upper_mark_eV": -0.3}, "Cu 3d": {"electrons_per_atom": 9.7, "centre_eV": -3.5, "lower_mark_eV": -4.6, "upper_mark_eV": -2.4}, "Zn 3d": {"electrons_per_atom": 10.0, "centre_eV": -7.56, "lower_mark_eV": -7.8, "upper_mark_eV": -6.9}}, "states_at_the_fermi_level_per_eV_per_atom": 0.42, "mean_states_per_eV_per_atom_in_ranges_from_the_fermi_level": {"−1.5 to 0 eV": 0.46, "−0.3 to 0 eV": 0.4, "0 to 0.3 eV": 0.45, "0 to 1.5 eV": 0.47}, "shares_at_the_fermi_level_percent": {"Hf 5d": 49, "Cu 3d": 14, "the rest": 36}, "states_at_the_fermi_level_per_eV_per_atom_of_its_element": {"Hf 5d": 1.04, "Cu 3d": 0.1, "Zn 3d": 0.008}}, "ground_state": {"method": "r²SCAN", "program": "our DFT code", "energy_above_hull_meV_per_atom": 44, "magnetic_order": "none"}, "notes_on_the_results": {"notes": ["Within 1.5 eV of the Fermi level the density of states, per eV and atom and averaged over about 0.1 eV, is highest (0.62) at +1.20 eV. Within 1.5 eV of the Fermi level it is lowest (0.39) at −1.35 eV."]}, "run_times": {"this_property": ["Our DFT code, r²SCAN single point with density of states (10 atoms, 378 k-points, 2,288-point k-mesh for the density of states): 48 s on 16 vCPUs (AMD EPYC)."]}}